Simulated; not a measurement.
{"property": "formation energy and charge levels of a defect in a 2D semiconductor or insulator", "host": "monolayer PdSe₂ (pentagonal)", "formula": "PdSe2", "defect": "Pt on a site of Pd beside F on a site of Se", "symbol": "Pt_Pd–F_Se", "series": ["Atoms on a site of Pd, beside F on a site of Se, in monolayer PdSe₂, with what is put in changing", "Monolayers with Pt on the site of a cation beside F on the site of an anion, with the host changing"], "method": "Plane-wave PAW DFT in our DFT code, on a free-standing monolayer that repeats only in its plane, with no symmetry and no vibrations. r²SCAN+rVV10 made 77 rough relaxations in a cell of 48 sites at one k-point, from different sites, remade bonds, random moves and net spins, and from the lowest neutral shapes among 120 relaxations in a learned potential. The search had no starts from the learned potential PET-MAD. In 3,051 other cases its starts gave a neutral form over 0.1 eV (4% of a typical gap) below the other first starts' in 1.0%, and such a form of another defect in 2.4%. That test covered only neutral states. r²SCAN+rVV10 relaxed the lowest few at each charge in the main cell of 72 sites at Γ, and HSE06, which has no dispersion here, relaxed the lowest few of those, and each charge's shape at the next. r²SCAN+rVV10 also tried HSE06's lowest. rev-vdW-DF2 relaxed only r²SCAN+rVV10's lowest, or failing that HSE06's. Each of these three functionals has its own lattice, which is held. Forces were brought under 0.025 eV/Å. The charges from −2 to +2 were tried. The screened hybrid is a single point on HSE06's structure. It is r²SCAN with a share of exact exchange that follows the sheet's calculated screening, from 7% at short range to 100% at long range. Spin–orbit coupling is only in the values that name it, which are single points with any moment along the normal. Each listed charge's lowest state in the main cell was tested by our DFT code's search for lower electronic states. A charged cell is corrected to a lone defect by our own form of the dielectric-slab correction (after Komsa and others, Phys. Rev. X 4, 031044), with r²SCAN+rVV10's static polarisabilities and the far atoms' potentials.", "lab_check_and_known_error": "This kind missed its lab check for levels, sites and ionisation energies, and passed it for the type of doping. The levels were measured by tunnelling in Mo and W dichalcogenides on substrates, while these sheets are free, and are themselves uncertain by 0.1 to 0.35 eV. With spin–orbit shifts added, HSE06's one-electron levels missed 21 measured depths by 0.30 eV on average (14% of the gap, against a mark of 10%), mostly by being shallower, and ordered 87% of clearly different pairs rightly. Its charge transition levels missed 12 by 0.29 eV (15%), the screened hybrid's by 0.27 (14%), and both ordered only 55% rightly. HSE06 had the measured type of doping in 24 of 26 cases, and the site, shape or spin in 10 of 14, some of them measured on thicker crystals, and two hosts' ionisation energies missed by 3% on average. Before doubtful measurements were set aside those were 25 of 29, 10 of 15 and, for three hosts, 6%. No formation energy was checked against a measurement. In r²SCAN+rVV10, and mostly in Mo and W dichalcogenides, a cell about twice as large moved formation energies and levels by 0.02 eV on average (under 1% of the mean energy or gap), though a shallow carrier's can move by 0.2. In that functional VASP repeated 49 formation energies to 0.02 eV on average (0.7% of their mean size), and 99 levels to under 0.01 eV (0.3% of the gap). In 59 cases from across this kind, a search with three times the starts found an HSE06 state that was over 0.1 eV lower (4% of a typical gap) at 10 of 195 charges, by up to 0.85 eV, though at none in a Mo or W dichalcogenide.", "definitions": "A defect counts as named while its guests stay near their sites and no other atom leaves its own by most of a bond. Other defects of the same atoms, such as swaps, weren't searched in full. Charge transition levels are thermodynamic, between the lowest shapes and spins found at each charge, and include the weakly screened energy of charging a sheet in vacuum. Of the band gaps, only the screened hybrid's and G₀W₀'s have that energy too, so a level just beyond another method's edge (a negative depth) can be inside a free sheet's gap. The screened hybrid's depths can be a few tenths of an eV too large, as its gap is mostly wider than G₀W₀'s and lacks spin–orbit coupling. A substrate or a dielectric would narrow the gap, and make donors and acceptors shallower. A carrier spreads over the cell if its mean weight on the outer half of the atoms is over 60% of that on all. A charge that is only such a carrier isn't counted, and a method that doesn't hold a charge has no value for its levels. A defect that is positive at mid-gap acts as a donor, and one that is negative as an acceptor, while a neutral one may still be a deep trap. There two charges are given where a level lies within 0.1 eV, and a neutral defect's spread carrier counts as given up. The screening length is 2π times the in-plane polarisability. One-electron levels are Kohn–Sham eigenvalues above that method's valence band, aligned by the far atoms with no charge correction. They're among the ten bands on either side of the last filled one, less those that spread over the cell. Without spin or spin–orbit coupling each holds two electrons. HSE06's solid reservoirs have r²SCAN+rVV10's cells, which are scaled to its own minimum unless they hold layers, chains or molecules. In a limit that is rich in one of the host's elements, the monolayer sets the other's, and no further compound is considered. A method in which the monolayer is unstable against its elements has no such limits. Heights count from the bent sheet, and nearest atoms are in Å from the defect's middle, with z along the normal. Moments are Hirshfeld's. A small v is a vacancy.", "notes": ["HSE06 suits metals poorly, so its formation energies that rest on metallic Pd are less sure, though the levels don't rest on that. In HSE06, r²SCAN+rVV10 and rev-vdW-DF2 that metal has a cohesion of about 3.0, 4.4 and 4.0 eV an atom.", "HSE06 suits metals poorly, so its formation energies that rest on metallic Pt are less sure, though the levels don't rest on that. In HSE06, r²SCAN+rVV10 and rev-vdW-DF2 that metal has a cohesion of about 4.9, 6.1 and 5.9 eV an atom.", "Pt_Pd–F_Se(+1) is counted, in r²SCAN+rVV10 and the runs that start from it, with another shape. There: One Pt lies 0.15 Å along the normal and 0.09 Å sideways from a site of Pd, with 1 F at 2.12 Å and 3 Se at 2.35 and 2.42 (×2) Å. One F lies 0.54 Å inwards and 0.31 Å sideways from a site of Se, with 1 Pt at 2.12 Å and 1 Pd at 2.16 Å. From it, that site's other neighbours are 1 Se at 2.61 Å. The two sites are 2.45 Å apart. The sheet bends by 0.2 Å across the cell. The Pt and the F are 2.13 Å apart.", "At the charge +2, r²SCAN+rVV10 didn't hold a further hole at the defect.", "In r²SCAN+rVV10 the level to the charge -2 lies well inside the conduction band, and isn't listed."], "host_values": {"lattice_constants_Å": {"HSE06": [5.681, 5.846], "r²SCAN+rVV10": [5.642, 5.846], "rev-vdW-DF2": [5.678, 5.882]}, "bonds_in_HSE06_Å": {"Se–Se": [2.37], "Pd–Se": [2.43, 2.44]}, "band_gap_eV": {"HSE06": 2.21, "screened hybrid": 2.8, "r²SCAN+rVV10": 1.61, "rev-vdW-DF2": 1.39, "r²SCAN+rVV10 with spin–orbit coupling": 1.6, "G₀W₀ from r²SCAN, on HSE06's structure": 2.54}, "valence_band_from_the_vacuum_eV": {"HSE06": -5.97, "screened hybrid": -6.3, "r²SCAN+rVV10": -5.61, "rev-vdW-DF2": -5.6, "r²SCAN+rVV10 with spin–orbit coupling": -5.61}, "static_screening_length_in_r²SCAN+rVV10_Å": 28.5, "formation_energy_eV_per_formula_unit": {"HSE06": -1.3, "r²SCAN+rVV10": -0.51, "rev-vdW-DF2": -0.38}}, "formation_energy_when_neutral_eV": {"from fcc Pt, F₂ gas, fcc Pd and solid Se (P3_121)": {"HSE06": -0.34, "r²SCAN+rVV10": -0.75, "rev-vdW-DF2": -0.65}, "on the two limits": "They are lower bounds, since a guest's own compounds with the host's elements may form first, which can raise them by several eV.", "Se-rich, with Pt from fcc Pt and F from F₂ gas": {"HSE06": -1.64, "r²SCAN+rVV10": -1.26, "rev-vdW-DF2": -1.04}, "Pd-rich, with Pt from fcc Pt and F from F₂ gas": {"HSE06": -0.99, "r²SCAN+rVV10": -1.01, "rev-vdW-DF2": -0.84}}, "energy_to_part_it_into_its_two_neutral_defects_eV": {"HSE06": -0.17, "r²SCAN+rVV10": -0.16, "rev-vdW-DF2": -0.15}, "charge_with_the_Fermi_level_at_mid_gap": {"HSE06": "0", "screened hybrid": "0", "r²SCAN+rVV10": "0", "rev-vdW-DF2": "0"}, "charges_stable_within_the_gap": {"HSE06": [0, -1], "screened hybrid": [0, -1]}, "charge_transition_levels": [{"transition": "(+1/0)", "caution": "Some of these results are doubtful; see the notes after them.", "from_the_vacuum_eV": {"HSE06": -6.23, "screened hybrid": -6.34, "r²SCAN+rVV10": -6.11, "rev-vdW-DF2": -5.98, "r²SCAN+rVV10 with spin–orbit coupling": -6.1}, "above_the_valence_band_eV": {"HSE06": -0.25, "screened hybrid": -0.04, "r²SCAN+rVV10": -0.5, "rev-vdW-DF2": -0.38, "r²SCAN+rVV10 with spin–orbit coupling": -0.49}, "below_the_conduction_band_eV": {"HSE06": 2.46, "screened hybrid": 2.84, "r²SCAN+rVV10": 2.11, "rev-vdW-DF2": 1.77, "r²SCAN+rVV10 with spin–orbit coupling": 2.1}, "notes_on_the_results": {"caution": ["At the charge +1, r²SCAN+rVV10 has another shape or spin than HSE06, and rev-vdW-DF2 starts from that. At the charge +1 the carrier is lower when spread over the cell in r²SCAN+rVV10, where a higher state that holds it is counted."]}}, {"transition": "(0/-1)", "from_the_vacuum_eV": {"HSE06": -4.27, "screened hybrid": -4.31, "r²SCAN+rVV10": -4.32, "rev-vdW-DF2": -4.49, "r²SCAN+rVV10 with spin–orbit coupling": -4.32}, "above_the_valence_band_eV": {"HSE06": 1.71, "screened hybrid": 1.99, "r²SCAN+rVV10": 1.29, "rev-vdW-DF2": 1.11, "r²SCAN+rVV10 with spin–orbit coupling": 1.29}, "below_the_conduction_band_eV": {"HSE06": 0.5, "screened hybrid": 0.82, "r²SCAN+rVV10": 0.32, "rev-vdW-DF2": 0.28, "r²SCAN+rVV10 with spin–orbit coupling": 0.32}}], "agreement_of_the_methods": "HSE06, r²SCAN+rVV10 and rev-vdW-DF2 agree on the sign of the formation energy from the elements, and span 0.41 eV, or 55% of the largest. HSE06, screened hybrid, r²SCAN+rVV10 and rev-vdW-DF2 agree on its charge at mid-gap. From the vacuum, the 4 functionals' (+1/0) levels span 0.36 eV, or 16% of HSE06's gap. From the vacuum, the 4 functionals' (0/-1) levels span 0.22 eV, or 10% of HSE06's gap.", "states": [{"charge": 1, "method": "HSE06", "net_spin_μB": 0, "structure": "One Pt lies 0.16 Å along the normal from a site of Pd, with 1 F at 2.30 Å and 3 Se at 2.35, 2.41 and 2.45 Å. One F lies 0.79 Å inwards and 0.13 Å sideways from a site of Se, with 1 Se at 1.96 Å and 1 Pt at 2.30 Å. From it, that site's other neighbours are 1 Pd at 2.43 Å. The two sites are 2.44 Å apart. The sheet bends by 0.1 Å across the cell. The Pt and the F are 2.30 Å apart.", "Bader_charges_e": ["Pt +0.16", "F -0.66"], "one_electron_levels_in_the_gap_eV": {"HSE06": ["1.30: empty, 58% on Se, 27% on Pd, 12% on F", "1.90: empty, 54% on Se, 40% on Pd, 5% on F", "2.09: empty, 54% on Se, 35% on Pd, 8% on Pt"], "r²SCAN+rVV10 with spin–orbit coupling": ["0.13 (×2): empty", "1.43 (×2): empty"]}, "charge_correction_eV": 0.64, "nearest_atoms": ["Pt 1.11 0.30 -0.23", "F -1.11 -0.30 -0.14", "Se -2.38 1.01 -0.85", "Se 3.31 0.95 -0.71", "Se 0.53 2.45 0.70", "Pd -1.76 -2.64 -0.21", "Se 1.72 -1.95 -0.96", "Se 0.46 -3.27 0.55", "Pd -4.50 0.24 -0.01", "Se -4.03 -2.01 -0.83", "Pd -1.69 3.12 -0.02", "Se 4.56 -0.47 0.73", "Se 1.75 3.90 -0.74"]}, {"charge": 0, "method": "HSE06", "net_spin_μB": 1, "structure": "One Pt lies 0.10 Å along the normal and 0.10 Å sideways from a site of Pd, with 1 F at 2.10 Å and 3 Se at 2.36 and 2.42 (×2) Å. One F lies 0.42 Å inwards and 0.37 Å sideways from a site of Se, with 1 Pt at 2.10 Å and 1 Pd at 2.15 Å. From it, that site's other neighbours are 1 Se at 2.81 Å. The two sites are 2.44 Å apart. The sheet bends by 0.2 Å across the cell. The Pt and the F are 2.11 Å apart.", "largest_moments_μB": ["Se 0.75", "Pd 0.07", "Pd 0.05"], "Bader_charges_e": ["Pt +0.26", "F -0.69"], "one_electron_levels_in_the_gap_eV": {"HSE06": ["2.11: up, empty, 51% on Se, 42% on Pd", "1.51: down, empty, 73% on Se, 21% on Pd, 5% on F", "2.15: down, empty, 53% on Se, 41% on Pd"], "r²SCAN+rVV10 with spin–orbit coupling": ["0.87: empty", "1.46: empty", "1.50: empty"]}, "nearest_atoms": ["Pt 0.95 0.41 -0.22", "F -0.95 -0.41 0.17", "Pd -1.77 -2.38 -0.09", "Se 0.21 2.59 0.54", "Se 3.11 1.16 -0.78", "Se 1.62 -1.81 -0.91", "Se -2.66 1.33 -1.22", "Se 0.41 -3.10 0.66", "Se -4.02 -1.71 -0.83", "Se 4.41 -0.22 0.67", "Pd -4.67 0.54 -0.16", "Se 1.55 4.08 -0.76"], "next_states_found": [{"higher_by_eV": {"HSE06": 0.23}, "net_spin_μB": 1, "structure": "One Se lies 1.45 Å inwards and 0.11 Å sideways from a site of Se, with 1 Se at 2.37 Å and 2 Pd at 2.42 Å. One Se lies 1.46 Å inwards and 0.08 Å sideways from a site of Se, with 1 Pt at 2.35 Å, 1 Se at 2.37 Å and 1 Pd at 2.42 Å. One Pt lies 0.24 Å along the normal and 0.15 Å sideways from a site of Pd, with 1 F at 2.09 Å and 3 Se at 2.35 and 2.42 (×2) Å. One F lies 0.56 Å inwards and 0.43 Å sideways from a site of Se, with 1 Pt at 2.09 Å and 1 Pd at 2.14 Å. From it, that site's other neighbours are 1 Se at 2.76 Å. The sheet bends by 0.4 Å across the cell. The Pt and the F are 2.09 Å apart."}]}, {"charge": -1, "method": "HSE06", "net_spin_μB": 0, "structure": "One Pt lies 0.12 Å sideways from a site of Pd, with 1 F at 2.08 Å and 3 Se at 2.36 and 2.42 (×2) Å. One F lies 0.16 Å inwards and 0.49 Å sideways from a site of Se, with 1 Pt at 2.08 Å and 1 Pd at 2.13 Å. From it, that site's other neighbours are 1 Se at 3.15 Å. The two sites are 2.44 Å apart. The sheet bends by 0.2 Å across the cell. The Pt and the F are 2.09 Å apart.", "Bader_charges_e": ["Pt +0.28", "F -0.68"], "one_electron_levels_in_the_gap_eV": {"HSE06": ["0.08: filled, 66% on Se, 33% on Pd", "1.00: filled, 78% on Se, 18% on Pd"], "r²SCAN+rVV10 with spin–orbit coupling": ["0.06 (×2): filled", "0.85 (×2): filled", "1.55 (×2): empty"]}, "charge_correction_eV": 0.71, "nearest_atoms": ["Pt 0.90 0.43 -0.11", "F -0.90 -0.43 0.50", "Pd -1.78 -2.32 0.08", "Se 0.11 2.62 0.56", "Se 3.03 1.20 -0.75", "Se 1.57 -1.79 -0.80", "Se -2.79 1.35 -1.27", "Se 0.40 -3.09 0.80", "Se -3.98 -1.58 -0.73", "Se 4.37 -0.17 0.68", "Pd -4.77 0.61 -0.08", "Se 1.49 4.10 -0.71"]}], "lowest_neutral_shapes_of_the_search": [{"method": "r²SCAN+rVV10, roughly, in the small cell", "above_the_lowest_eV": 0.0, "net_spin_μB": 1, "structure": "One Pt lies 0.09 Å sideways from a site of Pd, with 1 F at 2.12 Å and 3 Se at 2.35, 2.41 and 2.43 Å. One F lies 0.38 Å inwards and 0.37 Å sideways from a site of Se, with 1 Pt at 2.12 Å and 1 Pd at 2.16 Å. From it, that site's other neighbours are 1 Se at 2.76 Å. The two sites are 2.43 Å apart. The sheet bends by 0.2 Å across the cell. The Pt and the F are 2.11 Å apart."}, {"method": "r²SCAN+rVV10, roughly, in the small cell", "above_the_lowest_eV": 1.11, "net_spin_μB": 1, "structure": "One Pt lies 0.49 Å inwards and 0.97 Å sideways from a site of Se, with 1 F at 2.05 Å, 3 Se at 2.38, 2.42 and 2.59 Å and 1 Pd at 3.25 Å. From it, that site's other neighbours are 1 Pd at 3.32 Å. One F lies 0.64 Å outwards and 0.87 Å sideways from a site of Se, with 1 Pt at 2.05 Å and 1 Pd at 2.07 Å. A site of Pd is empty, and around it Se–Se is 3.29 and 3.47 Å, against 3.34 and 3.55 Å in the perfect sheet. The two sites are 2.43 Å apart. The sheet bends by 0.3 Å across the cell. The Pt and the F are 2.06 Å apart."}], "run_times": ["r²SCAN+rVV10 single point in our DFT code (48 atoms): 26 s on 4 vCPUs (AMD EPYC).", "r²SCAN+rVV10 rough relaxations of the search, up to eight in turn, in our DFT code, 20 runs (48 atoms): 108 to 2,310 s each on 4 vCPUs (AMD EPYC 9755).", "relaxations with a learned potential, and not DFT (48 atoms): 8 s on one shared H100.", "r²SCAN+rVV10 single point in our DFT code, 5 runs (72 atoms): 35 to 225 s each on 16 vCPUs (AMD EPYC, AMD EPYC 9755).", "r²SCAN+rVV10 relaxation in our DFT code, 11 runs (72 atoms): 164 to 560 s each on 16 vCPUs (AMD EPYC 9755).", "HSE06 single point in our DFT code (72 atoms): 16 s on one H100.", "HSE06 relaxation in our DFT code, 9 runs (72 atoms): 15 to 30 s each on one H100.", "HSE06 search for a lower electronic state in our DFT code, 3 runs (72 atoms): 39 to 53 s each on one H100.", "r²SCAN+rVV10 search for a lower electronic state in our DFT code, 3 runs (72 atoms): 437 to 1,924 s each on 16 vCPUs (AMD EPYC 9755).", "screened hybrid single point in our DFT code (72 atoms): 30 s on one H200.", "screened hybrid single point with a search for a lower electronic state in our DFT code, 3 runs (72 atoms): 46 to 101 s each on one H100.", "rev-vdW-DF2 single point in our DFT code (72 atoms): 33 s on 16 vCPUs (AMD EPYC).", "rev-vdW-DF2 relaxation with a search for a lower electronic state in our DFT code, 3 runs (72 atoms): 164 to 461 s each on 16 vCPUs (AMD EPYC 9755).", "r²SCAN+rVV10 spin–orbit single point in our DFT code (72 atoms): 17 s on one H100.", "r²SCAN+rVV10 spin–orbit single point with a search for a lower electronic state in our DFT code, 3 runs (72 atoms): 24 to 42 s each on one H100."]}